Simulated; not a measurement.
{"formula": "ZrFe2", "space_group": "Fd-3m", "property": "magnetocrystalline anisotropy and orbital moments", "method": {"name": "r²SCAN with spin–orbit coupling, by second variation with a local stand-in for r²SCAN's exchange–correlation kernel in the spins' response", "program": "dft", "known_error": "We haven't tested its orbital moments against measurements."}, "notes": ["Orbital moments are means over a site's atoms, within atomic spheres, in second variation, and positive where parallel to the atom's spin.", "The finest k-mesh has 432 points, with 61 empty bands and a smearing of 0.1 eV.", "The remaining notes are on the crystal's structure and ground state.", "r²SCAN can give a metal moments that are too large, or that the real one lacks, and can choose the wrong order."], "structure": {"origin_choice": 2, "cell": {"a": 7.1}, "sites": [["Zr", "8a", 0.125, 0.125, 0.125], ["Fe", "16d", 0.5, 0.5, 0.5]], "relaxed_in": "r²SCAN", "starting_structure": "a measured one from the Crystallography Open Database"}, "values": {"anisotropy_constant_MJ_per_m3": null, "spin_magnetisation_T": 0.93, "orbital_moments_μB": {"spins along a": {"Zr": -0.014, "Fe": 0.038}}}, "measured": ["Measured: net moment 1.15 μB/atom (at 4.2 K, from the saturation magnetisation, on a single crystal).", "Measured: saturation moment per atom 1.047 μB (4.2 K, saturation magnetization).", "Measured: saturation moment per atom 1.07 μB (C15)."], "ground_state": {"method": "r²SCAN", "program": "dft", "energy_above_hull_meV_per_atom": 0, "magnetic_order": "ferrimagnetic"}, "notes_on_the_results": {"notes": ["Spin–orbit coupling is added to the collinear state by second variation. In r²SCAN the spin moments within atomic spheres are Zr −0.72, Fe 2.52 μB.", "The crystal and its order are cubic, so to second order in the coupling no direction is favoured. The fourth-order constant that is left isn't calculated. In a metal it is usually some hundredths of a MJ/m³, but can be much more where an atom has a large orbital moment."]}, "run_times": {"this_property": ["r²SCAN single point with force-theorem magnetic anisotropy (6 atoms, 432 k-points, spin-polarised): 14 s on 4 vCPUs (AMD EPYC)."]}}